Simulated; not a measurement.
{"material": "amorphous SiO₂/largely crystalline HfO₂ with an oxide layer of 50% Ga and 50% Zr", "family": "dipole layers between amorphous silica and largely crystalline hafnia", "design": {"dopant": "Zr", "codopant": "Ga", "share": 50}, "added_cations_1e14_per_cm2": {"Ga": 3.63, "Zr": 3.63}, "method": "Learned potentials made this structure. NEP89 quenched the two films, and PET-MAD relaxed them, and then, with every mass set to 25 u, melted the middle of the stack at 5000 K, held it at 3200 K for 4.5 ps, cooled it to 1400 K in 9 ps and then to 100 K, and relaxed it. r²SCAN at 500 eV (PAW, Γ point, dipole correction) then relaxed it for up to 12 steps, towards 0.12 eV/Å. Atoms tagged 0 stayed where the potentials put them, and those tagged 2 moved as one body. The undoped stacks' and crystalline oxides' values were calculated beforehand in the DFT code, with the same PAW files. A threshold shift is the vacuum step of a blank, which is the same stack with a layer of HfO₂, less this stack's.", "check_against_measurements": "This method missed its check: for six elements, differences between mean shifts were 0.32 V off, where 0.25 was allowed and predicting no change gives 0.44. That supports a large change's direction, and not its size. The other quantities are unchecked. No measured shift was compared for Ga. No measured shift was compared for Zr.", "limits": "There is no silicon channel, gate metal or fixed charge, and the layer was put at the interface by hand. The potentials have no explicit long-range electrostatics. PET-MAD's energies favour large dipoles more than r²SCAN's do, so it probably exaggerates differences between layers. The slab's free faces can set its gap. The melt's height is fixed by an assumed volume for each oxide, which the added thickness mostly repeats.", "note": "This is one small glass. Its step scatters from glass to glass by 0.6 to 1.2 V, depending on the layer, so only the mean of many is a prediction. A state's shares are as the DFT code divides it among the atoms, and another division would give other shares.", "zero_of_the_shifts": "The blank only adds HfO₂ to HfO₂, which should shift nothing, yet its vacuum step lies 0.26 ± 0.05 V from that of the stack with no layer, for an unknown cause. So the zero of these shifts is unsure by about that much, and those from the blank were mostly more negative than the measured ones.", "threshold_shift_of_all_cells_V": {"mean": 0.006, "standard_error": 0.062, "cells": 125, "mean_from_the_stack_with_no_layer": 0.278}, "r2SCAN": {"vacuum_step_hafnia_less_silica_eV": 0.013, "slab_gap_eV": 3.967, "highest_filled_state_shares": {"Si": 0.0, "O": 0.96, "Hf": 0.04, "Ga": 0.0, "Zr": 0.0}, "lowest_empty_state_shares": {"Si": 0.29, "O": 0.66, "Hf": 0.01, "Ga": 0.03, "Zr": 0.01}, "threshold_shift_V": -1.261, "largest_force_left_eV_per_angstrom": 0.073, "dopants": {"Ga": {"effective_coordination_number": 4.37, "oxygen_bond_angstrom": 1.893, "share_of_its_oxygens_on_Si": 0.5, "share_of_its_oxygens_on_Hf": 0.5}, "Zr": {"effective_coordination_number": 5.7, "oxygen_bond_angstrom": 2.094, "share_of_its_oxygens_on_Si": 0.27, "share_of_its_oxygens_on_Hf": 0.82}}, "Si_O_Si_bridges": 40, "oxygens_on_one_Si": 15, "O_O_bonds": 0}, "structure_from_the_learned_potentials": {"cell_angstrom": [10.5, 10.5, 29.0], "elements": "Si O O O O O O Si O Si O O Si O Si Si O O O O O O O Si O Si Si Si O Si O O Si O Si O O O Si Si O O O O O O Si Si O O O O O O Si Si O O O O O Si Si O O O O Si O Si O Si Hf O O Hf O O Hf Hf Hf O O Hf O O Hf O O O O O O Hf Hf O O Hf O O O O O O O O Hf O O Hf O O Hf Hf O O Hf O O O O O O Hf O Hf O O O Hf O O O Hf Hf Hf Hf O O O O O Hf Hf Ga Zr O O O O O O O Zr Ga Ga O Zr Zr Ga O O O O O O", "tags": "1110101010101110100110010101011000111110100101100001110011010011010000012111122211122211212122121112111211122212212212112221211112122121212122221111111111111111111111", "positions_angstrom": [[6.859, 3.671, 14.82], [1.551, 0.328, 10.815], [2.535, 2.587, 14.898], [4.388, 4.452, 6.146], [2.714, 8.376, 11.608], [7.135, 4.186, 6.079], [0.279, 2.083, 14.338], [8.097, 5.47, 6.455], [7.172, 5.014, 13.937], [2.338, 1.19, 5.89], [6.553, 1.255, 9.901], [5.652, 2.505, 7.524], [5.491, 6.454, 9.261], [6.905, 6.221, 10.029], [1.131, 3.45, 14.806], [0.326, 8.301, 8.516], [8.514, 10.034, 10.128], [5.387, 7.601, 8.124], [7.51, 8.94, 7.057], [0.238, 9.57, 17.981], [4.13, 6.784, 12.928], [2.685, 3.723, 7.858], [7.8, 0.941, 7.648], [1.272, 4.438, 12.035], [9.202, 10.196, 5.502], [7.776, 0.751, 10.91], [0.176, 9.542, 5.833], [3.287, 6.847, 11.569], [9.549, 5.746, 5.754], [2.529, 1.545, 11.316], [8.158, 8.13, 11.859], [5.148, 8.707, 5.862], [6.307, 1.23, 8.295], [0.181, 9.492, 7.447], [1.533, 9.228, 10.9], [5.222, 6.638, 15.228], [9.559, 7.892, 9.447], [4.248, 6.549, 10.234], [7.567, 4.932, 9.266], [5.132, 10.328, 6.118], [7.926, 2.512, 14.538], [1.743, 5.409, 5.918], [5.978, 4.854, 8.36], [2.185, 5.69, 11.516], [0.517, 6.892, 7.725], [3.274, 1.907, 9.85], [4.789, 7.741, 14.06], [0.481, 6.482, 6.151], [0.49, 7.967, 5.366], [2.345, 2.781, 5.433], [3.814, 0.568, 5.573], [6.189, 8.267, 13.459], [1.608, 8.64, 9.396], [1.148, 4.576, 13.656], [2.765, 4.144, 6.288], [6.256, 7.944, 6.793], [8.076, 3.634, 9.925], [3.966, 8.971, 14.662], [8.501, 5.274, 8.03], [8.956, 1.733, 11.377], [6.557, 0.323, 5.456], [7.849, 10.387, 6.386], [7.456, 9.094, 12.972], [0.094, 8.912, 11.588], [1.267, 0.123, 5.261], [0.772, 2.604, 9.26], [5.297, 0.058, 7.744], [2.272, 2.344, 8.604], [1.971, 1.234, 7.474], [5.749, 4.013, 6.97], [7.004, 6.656, 6.175], [9.189, 8.72, 10.778], [10.21, 2.312, 23.304], [5.265, 7.5, 19.894], [7.988, 7.658, 20.157], [6.8, 7.525, 18.445], [0.029, 0.564, 19.996], [3.812, 4.061, 23.73], [2.37, 7.559, 22.209], [4.961, 5.809, 23.297], [6.751, 0.622, 17.932], [5.481, 9.04, 17.905], [8.158, 9.152, 18.13], [10.208, 5.811, 23.312], [6.21, 5.81, 21.712], [6.252, 0.559, 23.678], [9.393, 2.3, 19.585], [8.049, 3.989, 20.139], [9.061, 7.562, 23.739], [5.358, 5.92, 17.977], [9.064, 0.568, 23.739], [2.818, 0.608, 20.169], [9.062, 4.06, 23.734], [4.959, 9.306, 23.302], [1.523, 0.586, 18.58], [0.96, 9.304, 21.727], [2.789, 3.966, 20.069], [6.796, 4.109, 18.414], [8.012, 5.822, 18.382], [1.003, 4.063, 23.677], [5.308, 0.55, 19.519], [5.26, 4.15, 19.809], [7.965, 2.37, 18.173], [3.488, 9.308, 21.915], [7.002, 4.434, 16.322], [3.218, 7.567, 16.768], [1.573, 7.75, 18.028], [8.74, 2.312, 21.915], [1.004, 0.561, 23.677], [7.626, 7.561, 22.205], [5.5, 2.511, 17.925], [3.812, 7.559, 23.729], [10.211, 9.31, 23.314], [3.954, 5.835, 19.699], [8.739, 9.313, 21.928], [3.484, 5.81, 21.913], [9.371, 8.87, 16.327], [0.967, 2.31, 21.721], [0.356, 2.148, 18.096], [8.037, 0.519, 19.996], [0.958, 5.814, 21.725], [3.491, 2.308, 21.92], [6.253, 4.066, 23.677], [4.26, 2.35, 19.728], [3.813, 0.557, 23.733], [4.264, 9.267, 19.746], [2.876, 0.425, 16.112], [2.934, 2.175, 18.125], [3.501, 4.251, 16.727], [7.626, 0.562, 22.211], [2.773, 7.647, 20.087], [8.738, 5.812, 21.924], [6.252, 7.556, 23.673], [9.415, 9.359, 19.733], [7.623, 4.062, 22.205], [1.9, 0.642, 14.43], [4.959, 2.309, 23.31], [7.146, 0.064, 12.285], [6.213, 2.316, 21.727], [10.482, 7.49, 19.489], [1.002, 7.562, 23.687], [6.213, 9.305, 21.72], [2.374, 4.059, 22.204], [2.376, 0.558, 22.206], [4.1, 9.421, 16.51], [4.203, 2.254, 16.218], [2.992, 0.844, 12.719], [10.487, 4.254, 19.32], [10.363, 4.453, 11.309], [1.98, 2.99, 11.788], [0.244, 10.108, 15.052], [8.438, 9.421, 14.215], [0.193, 7.45, 16.615], [1.644, 3.889, 18.011], [7.076, 6.142, 15.358], [9.832, 3.006, 10.345], [0.744, 4.082, 16.213], [9.024, 0.914, 14.647], [9.413, 5.832, 19.837], [4.072, 5.964, 16.569], [8.433, 0.399, 16.414], [7.721, 7.525, 16.286], [5.383, 3.027, 14.82], [2.884, 9.483, 18.225], [2.296, 5.832, 18.413], [5.408, 0.511, 16.412]]}, "structure_after_r2SCAN": {"cell_angstrom": [10.5, 10.5, 29.0], "elements": "Si O O O O O O Si O Si O O Si O Si Si O O O O O O O Si O Si Si Si O Si O O Si O Si O O O Si Si O O O O O O Si Si O O O O O O Si Si O O O O O Si Si O O O O Si O Si O Si Hf O O Hf O O Hf Hf Hf O O Hf O O Hf O O O O O O Hf Hf O O Hf O O O O O O O O Hf O O Hf O O Hf Hf O O Hf O O O O O O Hf O Hf O O O Hf O O O Hf Hf Hf Hf O O O O O Hf Hf Ga Zr O O O O O O O Zr Ga Ga O Zr Zr Ga O O O O O O", "tags": "1110101010101110100110010101011000111110100101100001110011010011010000012111122211122211212122121112111211122212212212112221211112122121212122221111111111111111111111", "positions_angstrom": [[7.141, 3.931, 14.736], [1.648, 0.399, 10.861], [2.806, 2.806, 14.849], [4.388, 4.452, 6.146], [2.802, 8.465, 11.56], [7.135, 4.186, 6.079], [0.532, 2.284, 14.374], [8.097, 5.47, 6.455], [7.432, 5.275, 13.856], [2.338, 1.19, 5.89], [6.588, 1.294, 9.888], [5.652, 2.505, 7.524], [5.526, 6.465, 9.262], [6.947, 6.24, 10.011], [1.392, 3.653, 14.807], [0.326, 8.301, 8.516], [8.603, 10.118, 10.108], [5.387, 7.601, 8.124], [7.51, 8.94, 7.057], [0.543, 9.85, 17.913], [4.244, 6.934, 12.929], [2.685, 3.723, 7.858], [7.8, 0.941, 7.648], [1.375, 4.534, 12.006], [9.202, 10.196, 5.502], [7.821, 0.808, 10.896], [0.176, 9.542, 5.833], [3.373, 6.943, 11.587], [9.549, 5.746, 5.754], [2.644, 1.631, 11.297], [8.251, 8.218, 11.856], [5.148, 8.707, 5.862], [6.307, 1.23, 8.295], [0.181, 9.492, 7.447], [1.605, 9.298, 10.872], [5.444, 6.769, 15.194], [9.563, 7.918, 9.446], [4.328, 6.605, 10.268], [7.592, 4.934, 9.28], [5.132, 10.328, 6.118], [8.174, 2.751, 14.394], [1.743, 5.409, 5.918], [5.978, 4.854, 8.36], [2.268, 5.795, 11.484], [0.517, 6.892, 7.725], [3.335, 1.941, 9.801], [4.969, 7.864, 14.051], [0.481, 6.482, 6.151], [0.49, 7.967, 5.366], [2.345, 2.781, 5.433], [3.814, 0.568, 5.573], [6.404, 8.332, 13.501], [1.617, 8.698, 9.368], [1.31, 4.728, 13.614], [2.765, 4.144, 6.288], [6.256, 7.944, 6.793], [8.122, 3.65, 9.944], [4.209, 9.155, 14.603], [8.501, 5.274, 8.03], [9.003, 1.773, 11.419], [6.557, 0.323, 5.456], [7.849, 10.387, 6.386], [7.598, 9.221, 12.965], [0.169, 8.977, 11.546], [1.267, 0.123, 5.261], [0.788, 2.599, 9.27], [5.297, 0.058, 7.744], [2.272, 2.344, 8.604], [1.971, 1.234, 7.474], [5.749, 4.013, 6.97], [7.004, 6.656, 6.175], [9.258, 8.794, 10.763], [10.639, 2.581, 23.246], [5.637, 7.764, 19.856], [8.362, 7.925, 20.087], [7.136, 7.787, 18.382], [0.386, 0.819, 19.972], [4.241, 4.33, 23.673], [2.799, 7.828, 22.151], [5.39, 6.078, 23.239], [7.089, 0.906, 17.854], [5.773, 9.254, 17.822], [8.468, 9.418, 18.056], [10.637, 6.08, 23.255], [6.639, 6.079, 21.654], [6.681, 0.828, 23.62], [9.746, 2.563, 19.537], [8.424, 4.258, 20.071], [9.489, 7.831, 23.681], [5.685, 6.172, 17.926], [9.493, 0.837, 23.681], [3.202, 0.87, 20.114], [9.49, 4.329, 23.676], [5.388, 9.576, 23.245], [1.858, 0.839, 18.557], [1.389, 9.574, 21.669], [3.167, 4.222, 19.997], [7.151, 4.365, 18.347], [8.345, 6.085, 18.312], [1.432, 4.332, 23.619], [5.672, 0.797, 19.44], [5.637, 4.4, 19.756], [8.314, 2.63, 18.116], [3.917, 9.577, 21.857], [7.341, 4.671, 16.24], [3.519, 7.819, 16.712], [1.891, 8.016, 17.968], [9.168, 2.581, 21.857], [1.433, 0.83, 23.619], [8.054, 7.83, 22.148], [5.847, 2.768, 17.846], [4.241, 7.828, 23.672], [10.64, 9.58, 23.256], [4.32, 6.099, 19.653], [9.167, 9.582, 21.87], [3.913, 6.079, 21.856], [9.677, 9.106, 16.253], [1.396, 2.579, 21.664], [0.704, 2.411, 18.074], [8.406, 0.789, 19.923], [1.387, 6.083, 21.667], [3.92, 2.577, 21.862], [6.682, 4.335, 23.62], [4.626, 2.6, 19.66], [4.242, 0.826, 23.676], [4.604, 9.516, 19.678], [3.165, 0.638, 16.057], [3.274, 2.394, 18.074], [3.811, 4.462, 16.724], [8.055, 0.831, 22.153], [3.151, 7.907, 20.027], [9.166, 6.082, 21.866], [6.681, 7.825, 23.615], [9.748, 9.626, 19.658], [8.052, 4.332, 22.147], [2.15, 0.843, 14.414], [5.388, 2.578, 23.252], [7.138, 0.108, 12.214], [6.642, 2.585, 21.669], [10.84, 7.751, 19.426], [1.431, 7.831, 23.629], [6.642, 9.574, 21.662], [2.803, 4.328, 22.147], [2.804, 0.827, 22.148], [4.414, 9.648, 16.442], [4.501, 2.487, 16.165], [3.204, 0.997, 12.678], [10.849, 4.529, 19.276], [10.451, 4.516, 11.296], [2.08, 3.085, 11.734], [0.487, 10.298, 14.943], [8.642, 9.652, 14.115], [0.508, 7.716, 16.551], [2.0, 4.138, 17.991], [7.338, 6.392, 15.29], [9.89, 3.048, 10.393], [1.063, 4.331, 16.201], [9.259, 1.147, 14.539], [9.752, 6.098, 19.765], [4.334, 6.188, 16.588], [8.717, 0.665, 16.314], [8.004, 7.774, 16.211], [5.66, 3.291, 14.773], [3.187, 9.736, 18.184], [2.648, 6.1, 18.358], [5.704, 0.754, 16.353]]}, "run_times": ["melt and quench of 2 cells with the learned potential PET-MAD, 64 runs (166 atoms): 2,154 to 4,766 s each on 4 vCPUs (AMD EPYC, Intel Xeon).", "r²SCAN relaxation, 128 runs (166 atoms): 99 to 749 s each on 16 vCPUs (AMD EPYC, Intel Xeon).", "HSE06 single point, 4 runs (166 atoms): 464 to 892 s each on 16 vCPUs (AMD EPYC, Intel Xeon)."]}